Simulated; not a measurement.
{"formula": "Hf2Pt2AlSb", "space_group": "I-42d", "property": "Seebeck coefficient against doping and temperature", "of": {"carriers": "electrons"}, "method": {"name": "Boltzmann equation at a constant relaxation time, on HSE06's bands with spin–orbit coupling, as our own script fitted them to its levels and r²SCAN's", "program": "The DFT code and BoltzTraP2 26.3.1", "known_error": "In our only tests with gaps over 1 eV in r²SCAN, on three oxides and TiCoSb, whose gaps reach 2.2 eV, it fell short of all 14 measured coefficients, typically by a third."}, "notes": ["BoltzTraP2 interpolated the bands from 177 k-points that symmetry leaves distinct, and misses further points near the edges by about 1 meV.", "In an intermetallic compound of a transition metal, HSE06 can make the gap far too wide.", "Each mass is that of one parabolic band with as many electrons and the same conductivity or Seebeck coefficient.", "The values without an axis are for grains of all orientations side by side.", "While one sign of carrier conducts, the coefficient depends on how the relaxation time changes with energy, and not on its length. The second set of values has scattering in proportion to the density of states, which in doped crystals missed measurements by more, nearly always falling short, and sometimes had the wrong sign.", "The highest power factor is sought among the dopings of 10¹⁷ to 10²¹ per cm³ that give the coefficient the carriers' own sign, and leave the Fermi level within 0.5 eV of the gap.", "Doping only moves the Fermi level in the static crystal's bands, which is crude at 10²¹ per cm³. Phonon drag and polarons are left out, and whether the crystal can be so doped or so heated isn't calculated.", "The remaining notes are on the crystal's structure and ground state.", "In an intermetallic compound, boride, carbide or silicide of a transition metal, the gap in r²SCAN can be too wide as well as too narrow.", "With spin–orbit coupling a gap in r²SCAN is usually too narrow, so it needn't be nearer the real one than the gap without."], "caution": "Some of these results are doubtful; see the notes after them.", "values": {"net_doping_per_cm3": [1e+18, 1e+19, 1e+20, 1e+21], "seebeck_coefficient_microvolt_per_K": {"300 K": [-484, -293, -153, -49], "600 K": [-627, -430, -247, -96], "900 K": [-686, -498, -305, -136]}, "seebeck_coefficient_with_scattering_by_density_of_states_microvolt_per_K": {"300 K": [-399, -206, -50, -27], "600 K": [-512, -317, -142, -55], "900 K": [-586, -394, -209, -82]}, "seebeck_coefficient_by_axis_microvolt_per_K": {"a": {"300 K": [-479, -288, -146, -56], "600 K": [-625, -429, -248, -104], "900 K": [-691, -502, -310, -143]}, "c": {"300 K": [-497, -308, -169, -34], "600 K": [-632, -435, -246, -76], "900 K": [-676, -488, -293, -116]}}, "conductivity_over_relaxation_time_1e18_per_ohm_m_s": {"300 K": [0.037, 0.37, 3.5, 29], "600 K": [0.034, 0.33, 3.3, 28], "900 K": [0.031, 0.3, 3.0, 27]}, "conductivity_over_relaxation_time_by_axis_1e18_per_ohm_m_s": {"a": {"300 K": [0.041, 0.41, 3.8, 31], "600 K": [0.036, 0.36, 3.4, 30], "900 K": [0.033, 0.33, 3.2, 30]}, "c": {"300 K": [0.029, 0.29, 3.0, 26], "600 K": [0.029, 0.29, 2.9, 23], "900 K": [0.026, 0.26, 2.6, 21]}}, "undoped_seebeck_coefficient_microvolt_per_K": {"600 K": -190, "900 K": -192}, "undoped_seebeck_coefficient_with_scattering_by_density_of_states_microvolt_per_K": {"600 K": -565, "900 K": -356}, "undoped_seebeck_coefficient_by_axis_microvolt_per_K": {"a": {"600 K": -206, "900 K": -208}, "c": {"600 K": -152, "900 K": -154}}, "undoped_conductivity_over_relaxation_time_1e18_per_ohm_m_s": {"600 K": 4.1e-05, "900 K": 0.0044}, "undoped_conductivity_over_relaxation_time_by_axis_1e18_per_ohm_m_s": {"a": {"600 K": 4.3e-05, "900 K": 0.0047}, "c": {"600 K": 3.6e-05, "900 K": 0.0039}}, "undoped_carriers_of_each_sign_per_cm3": {"600 K": 720000000000000.0, "900 K": 8.8e+16}, "fermi_level_above_the_conduction_band_bottom_eV": {"300 K": [-0.08, -0.01, 0.08, 0.24], "600 K": [-0.22, -0.1, 0.03, 0.23], "900 K": [-0.4, -0.22, -0.04, 0.21]}, "conductivity_mass_in_electron_masses": {"300 K": [0.76, 0.76, 0.8, 0.96], "600 K": [0.84, 0.84, 0.87, 1.0], "900 K": [0.92, 0.92, 0.94, 1.1]}, "seebeck_mass_in_electron_masses": {"300 K": [0.93, 0.96, 1.4, 1.7], "600 K": [1.4, 1.4, 1.5, 1.7], "900 K": [1.6, 1.6, 1.6, 1.8]}, "highest_power_factor_over_relaxation_time_1e10_W_per_m_K2_s": {"300 K": 11, "600 K": 28, "900 K": 50}, "doping_at_that_power_factor_per_cm3": {"300 K": 3e+20, "600 K": 5e+20, "900 K": 1e+21}, "seebeck_coefficient_at_that_power_factor_microvolt_per_K": {"300 K": -104, "600 K": -140, "900 K": -138}, "gap_of_these_bands_eV": 1.24}, "structure": {"cell": {"a": 6.266, "c": 12.53}, "sites": [["Hf", "8c", 0, 0, 0.2455], ["Pt", "8d", 0.2393, 0.25, 0.125], ["Al", "4a", 0, 0, 0], ["Sb", "4b", 0, 0, 0.5]], "relaxed_in": "r²SCAN", "starting_structure": "a calculated one from the Open Quantum Materials Database"}, "ground_state": {"method": "r²SCAN", "program": "dft", "energy_above_hull_meV_per_atom": 0, "magnetic_order": "none"}, "notes_on_the_results": {"notes": ["The bands are r²SCAN's, corrected by a fit to HSE06's own levels at 35 k-points. Near the edges the fit misses a point that is left out of it by about 3 meV, on average.", "The bands have a gap of 1.24 eV, against a gap of 1.03 eV in r²SCAN with spin–orbit coupling.", "Within 0.3 eV of their bottom, the conduction bands have minima at Γ (one valley), at a point near k = (0.11, 0, 1) (4 valleys, in one spin–orbit branch, 0.09 eV higher) and at the zone-boundary point k = (0, 0, 1) (one valley, shared by 3 bands of one spin, 0.10 eV higher). Here k is in the reciprocal axes of the conventional cell. Valleys with a barrier of under 15 meV between them count as one. Where the coupling parts the spins, a valley that is named for a point may lie beside it.", "The undoped values hang on the gap, and the coefficient above all on the assumption that electrons and holes have the same relaxation time. At 600 and 900 K they hold only for a perfect crystal, since a real one's defects can outnumber so few carriers. At 600 K the coefficient can be tens of μV/K off, since the sums count no state over 18 kT from the Fermi level. At 300 K the gap is too wide for the sums to give them."]}, "run_times": {"this_property": ["r²SCAN+SOC single point with band energies, 5 runs (12 atoms, 36 k-points): from 31 s to 66 s (both of those: bands at 43 k-points) on 16 vCPUs, summing to 3.5 min.", "r²SCAN+SOC single point with band energies, 2 runs (12 atoms, 36 k-points, bands at 5 k-points): 96 to 98 s each on 4 vCPUs (Intel Xeon).", "Gaussian-process model of a hybrid's correction to the bands, 3 runs: 2 to 3 s each on 4 vCPUs (AMD EPYC), summing to 7 s.", "HSE06+SOC single point with band energies, 4 runs (12 atoms, 16 k-points, light settings): from 1.9 min (bands at 9 k-points) to 2.4 min (bands at 6 k-points) on 32 vCPUs (Intel Xeon), summing to 9.1 min.", "BoltzTraP2, band interpolation and Boltzmann transport (12 atoms, 22 bands, 177 irreducible k-points): 8 s on 4 vCPUs (AMD EPYC).", "BoltzTraP2, band interpolation and search for valleys (12 atoms, 22 bands, 177 irreducible k-points): 3 s on 4 vCPUs (AMD EPYC).", "Together these used 6.0 vCPU-hours."]}}